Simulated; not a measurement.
{"formula": "MoSeS", "space_group": "P-6m2", "property": "electric field gradients and quadrupole couplings", "method": {"name": "r²SCAN+rVV10", "program": "dft", "known_error": "In our tests on 74 crystals, 83 quadrupole couplings of various elements lay typically 10% from the measured ones, and within 25% four times in five, though small ones can be far off."}, "notes": ["The gradients are for atoms at rest. Vzz is the tensor's principal value of largest size. A coupling is the size of eQVzz/h, for the isotope's tabulated quadrupole moment Q (Stone, IAEA, INDC(NDS)-0833, 2021). A site's number counts its element's sites in the structure's order."], "caution": "The crystal's structure or ground state is in some doubt; see the notes after the results.", "values": {"sites": {"Mo1": {"Vzz_1e21_V_per_m2": -8.47, "asymmetry": 0.0, "isotope": "95Mo", "quadrupole_coupling_size_MHz": 4.5, "highest_NQR_line_MHz": 1.35}, "Mo2": {"Vzz_1e21_V_per_m2": -6.0, "asymmetry": 0.0, "isotope": "95Mo", "quadrupole_coupling_size_MHz": 3.19, "highest_NQR_line_MHz": 0.957}, "Se": {"Vzz_1e21_V_per_m2": -9.95, "asymmetry": 0.0}, "S": {"Vzz_1e21_V_per_m2": -5.78, "asymmetry": 0.0, "Vzz_axis": "along c", "isotope": "33S", "quadrupole_coupling_size_MHz": 9.69, "highest_NQR_line_MHz": 4.85}}}, "structure": {"cell": {"a": 3.237, "c": 12.766}, "sites": [["Mo", "1a", 0, 0, 0], ["Mo", "1d", "1/3", "2/3", 0.5], ["Se", "2g", 0, 0, 0.3683], ["S", "2h", "1/3", "2/3", 0.1204]], "relaxed_in": "r²SCAN+rVV10", "starting_structure": "a calculated one from the Alexandria database"}, "ground_state": {"method": "r²SCAN+rVV10", "program": "dft", "energy_above_hull_meV_per_atom": 13, "magnetic_order": "none"}, "notes_on_the_results": {"notes": ["By Löwdin's projections, S's p orbital along the axis of Vzz holds 1.55 electrons, and the two across it 1.39 each on average. These counts move charge from anions to cations, so they compare only between sites with like neighbours, and to about 0.03 electron. In our tests an imbalance of under 0.2 electron followed the gradient poorly.", "The remaining notes are on the crystal's structure and ground state.", "At its size, the gap in r²SCAN+rVV10 is typically 20 to 40% too narrow, by our tests, and can be under half the real one."]}, "run_times": {"this_property": ["r²SCAN+rVV10 single point with electric field gradients (6 atoms, 432 k-points): 12 s on 4 vCPUs (AMD EPYC).", "r²SCAN+rVV10 single point (6 atoms, 432 k-points): 13 s on 4 vCPUs (AMD EPYC).", "Together these used 1.7 vCPU-minutes."]}}